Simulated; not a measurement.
{"formula": "In2SbP", "space_group": "I-42d", "property": "large polarons", "method": {"name": "r²SCAN+rVV10, by Fröhlich's model and Feynman's solution of it, from the band masses, the Born charges and the vibrations at Γ, with the response to a field in r²SCAN", "program": "dft", "known_error": "In our tests on six simple semiconductors and halides, the electrons' coupling lay within 20% of the value that follows from measurements in five (listed by Devreese, arXiv:cond-mat/0004497) and was half of it in CuCl (whose measured phonon we took from memory), and holes, edges of d or f bands and compounds of Pb, Bi or Po weren't tested."}, "notes": ["Spin–orbit coupling is left out. Where an edge is made of the levels of In or Sb, other than s levels, it can change that carrier's mass severalfold, and the other values change with the mass.", "Masses are in electron masses, at the polar phonons' energy from each band edge, and α is the Fröhlich coupling. The model leaves out short-range forces, which can trap a carrier whatever its α.", "The remaining notes are on the crystal's structure and ground state.", "With spin–orbit coupling a gap in r²SCAN+rVV10 is usually too narrow, so it needn't be nearer the real one than the gap without."], "caution": "Some of these results are doubtful; see the notes after them.", "values": {"electron_frohlich_coupling": 0.059, "electron_polaron_binding_meV": 1.9, "electron_polaron_mass_m_e": 0.041, "hole_frohlich_coupling": 0.152, "hole_polaron_binding_meV": 4.9, "hole_polaron_mass_m_e": 0.28, "mean_longitudinal_polar_phonon_meV": 32}, "structure": {"cell": {"a": 6.208, "c": 12.323}, "sites": [["In", "8d", 0.2835, 0.25, 0.125], ["Sb", "4a", 0, 0, 0], ["P", "4b", 0, 0, 0.5]], "relaxed_in": "r²SCAN+rVV10", "starting_structure": "a calculated one from the Alexandria database"}, "ground_state": {"method": "r²SCAN+rVV10", "program": "dft", "energy_above_hull_meV_per_atom": 22, "magnetic_order": "none"}, "notes_on_the_results": {"notes": ["ε∞ is 12.43 and ε₀ is 15.1, and 1/ε∞ − 1/ε₀, as a mean over directions, is 0.0144. The longitudinal polar modes that screen most lie between 23 and 40 meV.", "Electrons, at Γ: the conductivity mass is 0.041, and α uses ⟨√m⟩² = 0.039. Summed over the polar modes, α is 0.06, and with a mean phonon of 32 meV the length √(ħ/2mω) is 55.0 Å. The polaron is bound by 1.9 meV, and its mass is 0.041.", "Holes, at Γ: the conductivity mass is 0.27, and α uses ⟨√m⟩² = 0.26. Summed over the polar modes, α is 0.15, and with a mean phonon of 32 meV the length √(ħ/2mω) is 21.4 Å. The polaron is bound by 4.9 meV, and its mass is 0.28. With the band's anisotropy, the coupling adds to the polaron's mass, to first order, as α = 0.19 would in a round band. By direction and band, the masses run from about 0.037 to 0.47 or more, so one mass stands for them only roughly.", "Each band within 0.12 eV of an edge is calculated out to 0.4 Å⁻¹ from it, and interpolated smoothly between the calculated directions. The conductivity mass is from the carriers' mean squared speed in those bands, by Boltzmann's weights. Their kT is set to two fifths of the phonons' energy, so that a parabolic band's current would be carried at that energy.", "For the coupling and the range of masses, a band is taken as a parabola in each direction, which understates α and the polaron's mass where it flattens further out. Where it doesn't reach the phonons' energy, the parabola is fitted where it comes nearest to that, and is rough. In the coupling, a split-off band counts by its Boltzmann factor at 300 K, or is left out if it's over 0.04 eV away and flat in some direction. A polaron's mass is the conductivity mass times the factor that Feynman's whole solution gives for the ellipsoid that best fits its band.", "With so narrow a calculated gap, ε∞ and a light band's mass can be far off, and the polarons' values with them.", "The remaining notes are on the crystal's structure and ground state.", "In r²SCAN+rVV10, a gap as narrow as this crystal's is often half the real one, or less."]}, "run_times": {"this_property": ["r²SCAN+rVV10 finite-difference Γ-point phonons with their ground state (8 atoms, 144 k-points): 49 s on 16 vCPUs (AMD EPYC).", "r²SCAN DFPT permittivity and Born charges with their ground state (8 atoms, 144 k-points, further k-points of its own for the field's response): 2.1 min on 4 vCPUs (AMD EPYC 9R45).", "r²SCAN+rVV10 single point with band energies, 2 runs (8 atoms, 5×5×5 k-mesh): 22 s (bands at 49 k-points) and 33 s (bands at 169 k-points) on 4 vCPUs (Intel Xeon).", "Together these used 25 vCPU-minutes."]}}